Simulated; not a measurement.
{"formula": "CaZn2P2", "space_group": "P-3m1", "property": "relaxed structure and ground state", "method": {"name": "RPBE", "program": "dft", "in_general": "The crystal is relaxed with density functional theory in a plane-wave PAW code, using RPBE, a GGA functional, with spin. DFT starts from a learned potential's guess (PET-MAD or PET-OMat) where that lies near the starting structure, and from the starting structure too where the guess goes far. A few collinear magnetic orders are tried wherever a moment survives, and the relaxation keeps the starting symmetry unless such an order lowers it. All this is at 0 K, for perfectly ordered crystals, without zero-point energy, spin–orbit coupling, a Hubbard U or long-range dispersion forces."}, "values": {"volume_Å3_per_atom": 20.04, "density_g_per_cm3": 3.86, "formation_energy_eV_per_atom": -0.697, "band_gap_eV": 0.98, "least_direct_gap_eV": 1.0, "magnetic_order": "none"}, "structure": {"cell": {"a": 4.086, "c": 6.929}, "sites": [["Ca", "1a", 0, 0, 0], ["Zn", "2d", "1/3", "2/3", 0.3664], ["P", "2d", "1/3", "2/3", 0.7372]], "relaxed_in": "RPBE", "starting_structure": "a measured one from the Crystallography Open Database", "before_relaxation": {"space_group": "P-3m1", "cell": {"a": 4.038, "c": 6.836}, "sites": [["Ca", "1a", 0, 0, 0], ["Zn", "2d", "1/3", "2/3", 0.3682], ["P", "2d", "1/3", "2/3", 0.7394]]}}, "measured": ["Measured at an unlisted temperature: a = 4.038 Å and c = 6.836 Å (Zeitschrift für Naturforschung B 32, 753, 1977; COD 7221217). The relaxed volume is 3.8% larger. In the measured cell, the relaxed fractional coordinates put every atom within 0.02 Å of its measured place."], "notes_on_the_results": {"notes": ["Relaxed CaZn₂P₂: space group P-3m1, 5 atoms in the primitive cell, 20.04 Å³ per atom, 3.86 g/cm³", "Neighbours: Ca has 6 P at 2.98 Å [CaP₆ octahedron, angles 87 to 93°]. Zn has 4 P (3 at 2.47 and 1 at 2.57 Å) and 3 Zn at 3.00 Å [ZnP₄ tetrahedron]. P has 4 Zn (3 at 2.47 and 1 at 2.57 Å) and 3 Ca at 2.98 Å. The shortest Ca–Zn distance is 3.47 Å.", "Formation energy: −0.697 eV per atom, from fcc Ca (space group Fm-3m), hcp Zn (space group P6_3/mmc) and black P (space group Cmce; measured enthalpies usually start from red P or else from white P, which lies higher).", "Magnetism: no moments survive from a start with parallel spins.", "Band gap (RPBE): 0.98 eV, indirect, from Γ to M. The least direct gap is 1.00 eV, at Γ."]}, "run_times": {"this_calculation": ["RPBE single point, 2 runs (5 atoms): 3 s (450 k-points) and 13 s (144 k-points, spin-polarised) on 4 vCPUs.", "RPBE relaxation (5 atoms, 243 k-points, 6 steps): 5 s on 4 vCPUs (AMD EPYC).", "RPBE single point with band energies, 2 runs (5 atoms, 144 k-points): 3 s (bands at 12 k-points) and 4 s (bands at 82 k-points) on 4 vCPUs (AMD EPYC).", "Together these used 1.9 vCPU-minutes."]}}